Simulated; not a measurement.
{"formula": "MnCo2GaC", "space_group": "P4/mmm", "property": "altermagnetism and spin splitting", "method": {"name": "r²SCAN", "program": "dft", "known_error": "Its classing of a given order agreed with a second analysis for all 137 antiferromagnets in our tests, so it is as sure as the calculated order and structure."}, "notes": ["The remaining notes are on the crystal's structure and ground state.", "r²SCAN puts the magnetic metals Cr, Fe and Co too low in energy beside many of their compounds, so one that has been made can seem unstable, most of all where that element is among its competing phases.", "r²SCAN can give a metal moments that are too large, or that the real one lacks, and can choose the wrong order."], "caution": "The crystal's structure or ground state is in some doubt; see the notes after the results.", "values": {"is_altermagnet": false, "largest_spin_moment_within_a_sphere_μB": 2.46}, "structure": {"cell": {"a": 3.795, "c": 3.848}, "sites": [["Mn", "1a", 0, 0, 0], ["Co", "2e", 0, 0.5, 0.5], ["Ga", "1c", 0.5, 0.5, 0], ["C", "1b", 0, 0, 0.5]], "relaxed_in": "r²SCAN", "starting_structure": "a calculated one from the Alexandria database"}, "ground_state": {"method": "r²SCAN", "program": "dft", "energy_above_hull_meV_per_atom": 160, "magnetic_order": "antiferromagnetic"}, "notes_on_the_results": {"notes": ["In the calculated order, spins are opposed in half of the Co–Co pairs at 2.68 Å and in half of the Co–Mn pairs at 2.70 Å. The real crystal's pattern can be another.", "It isn't an altermagnet, since a translation takes one spin's atoms to the other's, which makes the two spins' bands the same at every k-point. None of the orders that were searched is one.", "The remaining notes are on the crystal's structure and ground state.", "In its magnetic order, a distortion strains the crystal by up to 2.3%, which is averaged out in the structure that is given."]}}